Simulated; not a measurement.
{"formula": "Rb3Co2H9", "space_group": "P6_3/mmc", "property": "band gap", "method": {"name": "HSE06, without phonons or spin–orbit coupling, but for the values that name the coupling", "program": "dft", "known_error": "In our tests on eight compounds of Cr, Fe, Co or Ni without moments, HSE06's gap was always wider than the measured one, by 0.5 to 2.3 eV, about as much as it lay above plain r²SCAN's."}, "notes": ["If this gap lies between the filled and the empty d levels of Co, HSE06 may overstate it, since in pyrite it sets such levels over 1 eV farther apart than GW does (Zhang and Jiang, 2021, Front. Chem. 9, 747972)."], "structure": {"cell": {"a": 5.845, "c": 14.08}, "sites": [["Rb", "2b", 0, 0, 0.25], ["Rb", "4f", "1/3", "2/3", 0.0847], ["Co", "4f", "1/3", "2/3", 0.6712], ["H", "6h", 0.5418, 0.0836, 0.25], ["H", "12k", 0.2175, 0.435, 0.605]], "relaxed_in": "r²SCAN", "starting_structure": "a guess, made by putting other elements into a known structure and scaling its cell"}, "values": {"band_gap_eV": 3.94, "gap_type": "indirect, but nearly direct", "valence_top_at": "Γ", "conduction_bottom_at": "M", "least_direct_gap_eV": 3.96, "least_direct_gap_at": "M", "band_gap_with_spin_orbit_eV": 3.94}, "ground_state": {"method": "r²SCAN", "program": "dft", "energy_above_hull_meV_per_atom": 0, "band_gap_eV": 1.89, "magnetic_order": "none"}, "notes_on_the_results": {"notes": ["Spin–orbit coupling doesn't change the gap in r²SCAN on this structure, and so is taken not to change HSE06's."]}, "run_times": {"this_property": ["HSE06 single point with band energies (28 atoms, 32 k-points, bands at 2 k-points): 40 s on 16 vCPUs (Intel Xeon).", "r²SCAN+SOC single point with band energies (28 atoms, 32 k-points, with a search for the band edges over many further k-points): 14 s on 16 vCPUs (Intel Xeon).", "Together these used 14 vCPU-minutes.", "Of these, the runs added for a study of the band edges with spin–orbit coupling (methods run: r²SCAN+SOC) used 3.7 vCPU-minutes.", "A calculation may also rest on runs that weren't added for it."]}}